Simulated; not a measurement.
{"formula": "Ni2TiGa", "space_group": "Fm-3m", "property": "optical response and colour of a metal", "method": {"name": "r²SCAN", "program": "dft", "known_error": "In our tests on 21 metals, its reflectance near 633 nm missed the measured one by 4 percentage points in the median, but by 19 to 28 in copper, TiN and AuAl₂, and in an earlier test by 38 in VN."}, "notes": ["The spectrum is that of independent particles, without local fields or spin–orbit coupling. The free electrons' damping isn't calculated, but taken as 0.1 eV. The transitions between bands are smeared by 0.1 eV, and their lifetimes, which would smooth peaks and dips, are left out.", "A reflectance is a flat surface's at normal incidence, and the colour is that of its mirror reflection in daylight. They and ε are means over polarisations. The film is free-standing and has that mean ε, and the sunlight is AM1.5G. The sphere is far smaller than the wavelength, and a value for a range is a mean over photon energy. The dip is the lowest clear local minimum from 390 to 750 nm, and its place is only rough.", "The lowest plasmon is taken as the first energy at which ε₁ rises through zero with an ε₂ under 2, or under 5 if that zero is sharp. The strongest peak of energy loss can lie far higher. Over 8 eV ε₁ often grazes zero, so the plasmon can be many eV wide, and another zero could have counted. Its energy hasn't been tested against measurement."], "values": {"unscreened_plasma_energy_of_free_electrons_eV": 4.02, "lowest_plasmon_eV": 16.02, "interband_onset_eV": null, "reflectance_percent": {"450 nm": 46, "550 nm": 52, "633 nm": 48, "650 nm": 47}, "permittivity_at_633_nm": {"ε1": 16, "ε2": 19}, "dip_in_reflectance": {"wavelength_nm": 480, "reflectance_percent": 44}, "interband_ε2": {"0.5 eV": 35, "0.75 eV": 38, "1 eV": 29, "1.25 eV": 14, "1.5 eV": 12, "2 eV": 21, "3 eV": 22, "5 eV": 7.2}, "colour_CIELAB": {"L*": 76, "a*": -2, "b*": 5, "C*": 5}, "sunlight_absorbed_by_an_opaque_piece_percent": 48, "daylight_through_a_10_nm_film_percent": 21, "absorption_of_a_small_sphere_in_water_um2_per_um3": {"400 to 700 nm": 9.7, "700 to 1350 nm": 7.0}, "mean_interband_ε2_from_800_to_2500_nm": 25}, "structure": {"cell": {"a": 5.833}, "sites": [["Ni", "8c", 0.25, 0.25, 0.25], ["Ti", "4a", 0, 0, 0], ["Ga", "4b", 0.5, 0.5, 0.5]], "relaxed_in": "r²SCAN", "starting_structure": "a measured one from the Crystallography Open Database"}, "ground_state": {"method": "r²SCAN", "program": "dft", "energy_above_hull_meV_per_atom": 0, "magnetic_order": "none"}, "notes_on_the_results": {"notes": ["The mean ε₁ first rises through zero at 1.34 eV, but with an ε₂ of 13 that is too damped to count as a plasmon. The lowest zero that is sharp, or has little loss, is the plasmon at 16.02 eV.", "Up to 8 eV, the mean ε₂ of the transitions between bands has local peaks of 24 at 2.2 eV and 24 at 3.5 eV. It is already over 1 at 0.3 eV, the lowest energy that is looked at, so no onset is given. A clear window, in which it stays under 1 just above the plasmon, is looked for only where the plasmon lies under 5 eV.", "Between 0.5 and 5 eV, a small sphere of it in water absorbs with its most prominent peak at 1.35 eV, where its cross-section for each volume is 10 μm² per μm³ and ε is 0.56 + 13i. By 5 eV that cross-section has risen further, to 74. The sphere's plasmon needs ε₁ near −3.5 and a small ε₂."]}, "run_times": {"this_property": ["r²SCAN single point with independent-particle optics (4 atoms, 11×11×11 k-mesh, 32 empty bands): 41 s on 4 vCPUs (AMD EPYC)."]}}